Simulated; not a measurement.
{"formula": "NbS2", "space_group": "P6_3/mmc", "property": "barrier to an ion's migration", "of": {"ion": "S", "charge": -2, "mechanism": "vacancy", "path": "the easiest that leads in all three directions"}, "method": {"name": "r²SCAN+rVV10 in a supercell, on paths from nudged elastic bands in the learned potential PET-OMat", "program": "The DFT code, with UPET 0.3.1 and ASE 3.30 for the paths", "known_error": ""}, "notes": ["The barrier is the least energy, above the lowest form of one isolated vacancy, at which the hops that were found join into one network in three directions. The energy to make the vacancy, its binding to other defects, and zero-point motion are left out.", "The potential's own figures and the size corrections come from structures that the learned potential PET-OMat relaxed and DFT didn't. The potential was trained on PBE, and has no notion of charge.", "Each energy has its own size correction, for the strain between the defect and its periodic copies, which the potential finds in a cell of 288 atoms. By a sum over point charges, the charge's interaction with its copies makes the barrier too high by about 0.9 eV divided by the static permittivity, which wasn't calculated.", "The search follows a limited number of forms and hops, and can miss a lower path.", "Fixed settings of the search for hops, unless a run says otherwise: BFGS relaxes the defect's forms to 0.015 eV/Å or for 150 steps, whichever comes first. Each hop is first relaxed halfway along, in up to 5 of the roomiest ways past the atoms in between. Only hops that may bear on a barrier, and a few more, get a band, by one of those ways. Another way gets one only if its middle lies below that band's top, so a lower way can be missed. A band starts with 5 to 9 images between its ends, and has springs of 1 eV/Å² and the improved tangent. FIRE moves it to 0.3 eV/Å or for 25 steps, and then, with its top image climbing and looser limits for the others, to 0.04 eV/Å or for 80 steps. A band that passes a resting place is split there. A top image that hasn't settled is then moved on its own, by BFGS. A hop is given up if its ends relax to other places, if over 0.12 eV/Å is left on its top image, or if an atom jumps over 2.2 Å between images. In a larger cell BFGS relaxes each form and saddle to 0.01 eV/Å or for 110 steps, with a saddle kept from moving along its unstable mode, or along its band if none is found. It counts as lost there if its fastest atom's distance to one of its 4 nearest neighbours changes by over 0.3 Å. Any band still running 120 minutes into the search is stopped, and so is any relaxation at 180 minutes.", "Fixed settings of the denser bands in PET-OMat: up to 12 hops that still have no saddle, and may decide the easiest path or the barrier that was asked for, get such bands from two starts, and keep the lower. Those have 7 to 35 images between their ends, whatever number the run has set, and springs of 5 eV/Å². FIRE moves them whole for up to 250 steps, and only then do their top images climb, by BFGS. They are given up 220 minutes into the search, and in this potential the search's other two limits on time are 180 minutes longer than usual.", "Fixed settings of DFT's correction of a hop: it takes up to 10 quasi-Newton steps, which start from the potential's force constants and move no atom over 0.2 Å. They end once the next is predicted to change the energy by under 0.02 eV, or 0.06 after the last that is allowed, and that change is added. A saddle whose first forces reach 0.15 eV/Å (rms) is also tested by a step off it, if any step is left.", "The remaining notes are on the crystal's structure and ground state.", "r²SCAN+rVV10 can choose the wrong magnetic order, or give one to a crystal that really has none."], "caution": "Some of these results are doubtful; see the notes after them.", "structure": {"cell": {"a": 3.34, "c": 12.14}, "sites": [["Nb", "2b", 0, 0, 0.25], ["S", "4f", "1/3", "2/3", 0.1216]], "relaxed_in": "r²SCAN+rVV10", "starting_structure": "a calculated one from the Materials Project"}, "values": {"barrier_in_all_three_directions_eV": 3.01, "hops_calculated_in_DFT": [{"between": "two S sites", "length_Å": 3.53, "saddle_above_the_lowest_form_eV": 3.01}], "neighbours_of_the_moving_ion": {"at_the_limiting_saddle": "2 Nb at 2.54 to 2.87 Å and 2 S at 2.65 to 2.75 Å", "nearest_other_atom_there": "S at 3.12 Å", "nearest_Nb_there_had_they_not_moved": "3.00 to 3.32 Å", "nearest_Nb_when_it_is_on_its_lattice_site": "3 at 2.48 Å"}, "size_correction_in_the_barrier_eV": -0.03, "by_the_learned_potential_alone": {"barrier_in_all_three_directions_eV": 3.0, "energies_along_the_limiting_hop_without_size_correction_eV": [0.0, 0.13, 0.71, 2.12, 3.03, 2.19, 0.75, 0.17, 0.01], "limiting_hop_bows_by_Å": 0.6}}, "ground_state": {"method": "r²SCAN+rVV10", "program": "dft", "energy_above_hull_meV_per_atom": 0, "magnetic_order": "antiferromagnetic"}, "notes_on_the_results": {"notes": ["The supercell has 96 atoms and repeats every 12.1 Å, with the crystal's lattice held. The vacancy is made by removing S²⁻, against a uniform background charge, so no polaron goes with it. The crystal's gap is too narrow to tell whether the vacancy keeps that charge, or passes some of it to the bands.", "The path also needs 1 other kind of hop, with a lower saddle, which this calculation left to the potential.", "The supercell's net moment is 0.6 μB with the vacancy at rest, and 4.4 at the saddle. Each was started from one pattern of spins, and other states of the spins or orbitals, which weren't searched, could shift the barrier.", "On the potential's vacancy and saddle, r²SCAN+rVV10 found forces of 0.17 eV/Å (rms). Relaxing them in r²SCAN+rVV10 moved atoms by up to 0.28 Å. That took 2 steps for the vacancy and 7 steps for the saddle.", "Of 5 candidate hops, the potential has a finished band for each. With no correction for the cell's size, it has the limiting hop's top at 3.03 eV. The lowest hops that this calculation left to the potential are one of 3.12 Å along c, with its top at 0.43 eV; one of 3.34 Å along a, at 1.00 eV; one of 4.86 Å, at 3.54 eV.", "The easiest path, which crosses the crystal in the ab plane, takes 0.94 eV, by a calculation that rests partly on structures which only the potential relaxed.", "To the potential this lattice is squeezed, with a mean pressure of 1.3 GPa, which can shift its own values. PET-OMat takes no spins as input, and learned mostly from parallel ones.", "In the supercell the potential has 1.00 eV for the saddle that limits its own easiest path, and on the same structures, with no atom moved, a second potential, MACE-MPA-0, has 0.95 eV.", "The remaining notes are on the crystal's structure and ground state.", "In its magnetic order, a distortion shifts atoms by up to 0.02 Å, which is averaged out in the structure that is given.", "Calculated moments can open a gap as narrow as this crystal's in one that is really a metal, as r²SCAN's do in TaSe₂, though a real gap may also be wider."]}, "run_times": {"this_property": ["The learned potential PET-OMat, relaxations and nudged elastic bands for a vacancy's hops, then single points of the smaller cell in MACE-MPA-0 (95 atoms, at least 5 paths, minima and saddles relaxed again with 287 atoms): 5.5 min on 16 vCPUs (AMD EPYC).", "The learned potential PET-OMat, finite-difference Hessian to precondition DFT's steps, 2 runs (95 atoms): 71 to 73 s each on 4 vCPUs (AMD EPYC).", "r²SCAN+rVV10 single point, 11 runs (95 atoms, 2×2×2 k-mesh, spin-polarised, charged cell): 59 s to 2.3 min each on 16 vCPUs (AMD EPYC), summing to 18 min.", "Together these used 6.4 vCPU-hours."]}}